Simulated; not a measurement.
{"formula": "LiMn(CO3)2", "space_group": "P-1", "property": "effective masses", "method": {"name": "r²SCAN+U without spin–orbit coupling or phonons, as the bare bands' conductivity masses, averaged over each edge's carriers at 300 K", "program": "The DFT code and BoltzTraP2 26.3.1"}, "notes": ["A carrier's mass is the harmonic mean over directions.", "The distance to the next band is the least at one k-point, among the states within 0.1 eV of the edge.", "The moments are held in their order, which a real crystal may have lost at 300 K. Another order, even of nearly the same energy, can halve or double a heavy mass.", "Values are capped at 50 mₑ. A heavier mass is only rough, and the interpolation's noise can make it far too light.", "These masses can depend strongly on the U, and with the same U two codes differed by a quarter in one of our tests. Real carriers in such a crystal may hop as small polarons, which are left out.", "The remaining notes are on the crystal's structure and ground state.", "In our tests on oxides, the gap in r²SCAN with a U missed measured ones by 0.5 eV on average, and was about as often too wide as too narrow.", "r²SCAN+U can choose the wrong magnetic order, or give one to a crystal that really has none."], "caution": "Some of these results are doubtful; see the notes after them.", "structure": {"cell": {"a": 4.531, "b": 4.646, "c": 5.608, "alpha": 68.12, "beta": 66.43, "gamma": 61.99}, "sites": [["Li", "1a", 0, 0, 0], ["Mn", "1h", 0.5, 0.5, 0.5], ["C", "2i", 0.2308, 0.2534, 0.2639], ["O", "2i", 0.0505, 0.4784, 0.7294], ["O", "2i", 0.2426, 0.9847, 0.2483], ["O", "2i", 0.4931, 0.73, 0.7327]], "relaxed_in": "r²SCAN+U (U = 1.7 eV on Mn)", "starting_structure": "a calculated one from the Materials Project"}, "values": {"electron_mass_mₑ": 9.0, "electron_masses_by_direction_mₑ": {"at 5° from a": 4.2, "at 6° from [1−1−1]": 12, "at 9° from [01−1]": "over 50"}, "electron_density_of_states_mass_mₑ": 12, "effective_density_of_conduction_states_at_300_K_per_cm3": 1.1e+21, "distance_to_the_next_conduction_band_of_its_spin_eV": 1.99, "hole_mass_mₑ": 11, "hole_masses_by_direction_mₑ": {"at 11° from b": 6.2, "at 16° from [1−11]": 13, "at 11° from [10−1]": 37}, "hole_density_of_states_mass_mₑ": 15, "effective_density_of_valence_states_at_300_K_per_cm3": 1.5e+21, "distance_to_the_next_valence_band_of_its_spin_eV": 0.49}, "ground_state": {"method": "r²SCAN+U", "program": "dft", "energy_above_hull_meV_per_atom": 0, "magnetic_order": "antiferromagnetic"}, "notes_on_the_results": {"notes": ["Electrons: 4.15 mₑ at 5° from a, 12.5 at 6° from [1−1−1] and 83 at 9° from [01−1], with a harmonic mean of 9.01. Their density-of-states mass, with all bands and valleys, is 12.1 mₑ. At the edge's own wavevector, the next band of its spin lies 2.20 eV higher. Among the states within 0.1 eV of the edge, that vertical distance falls to about 1.99 eV.", "The gap of these bands, 1.48 eV, is well under HSE06's, 2.98, but HSE06 can overstate the gaps of such compounds, so either may be the nearer.", "The magnetic cell is twice as large as the crystal's primitive cell. That folds the bands, so the next band can be the same one, brought from another wavevector."], "on_the_method": {"known_error": "We have no test on magnets or on bands as narrow as its electrons' and holes', whose masses depend strongly on the functional and the U, and whose real carriers often hop as small polarons."}}, "run_times": {"this_property": ["r²SCAN+U single point with band energies, 5 runs (20 atoms, 216 k-points, spin-polarised): from 12 s (bands at 2 k-points) to 38 s (bands at 320 k-points) on 16 vCPUs, summing to 2.4 min.", "BoltzTraP2, band interpolation and Boltzmann transport (20 atoms, 4 bands, 417 irreducible k-points): 4 s on 4 vCPUs (AMD EPYC).", "Together these used 38 vCPU-minutes."]}}